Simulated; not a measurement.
{"formula": "TbMnSi", "space_group": "Pnma", "property": "altermagnetism and spin splitting", "method": {"name": "r²SCAN", "program": "our DFT code", "known_error": "Its classing of a given order agreed with a second analysis for all 137 antiferromagnets in our tests, so it is as sure as the calculated order and structure."}, "notes": ["In the calculated order, spins are opposed in all of the Mn–Mn pairs at 3.07 Å and in none at 4.14 Å. The real crystal's pattern can be another.", "The class leaves out the moments of the 4f electrons that are held in the core, and so holds only while those have no order of their own.", "The remaining notes are on the crystal's structure and ground state.", "A real form can lie above another if it is made at high pressure or temperature. DFT can also misrank two forms, as r²SCAN puts rutile above anatase, and hcp Co above bcc.", "Tb is calculated as trivalent, with its 4f electrons held in the core, so their moment and levels are left out. Its PAW file is pslibrary's, regenerated with an added f projector that was set by agreement with VASP.", "r²SCAN can give a metal moments that are too large, or that the real one lacks, and can choose the wrong order.", "r²SCAN's large moments on Mn made several metals' volumes over 5% too large in our tests."], "caution": "The crystal's structure or ground state is in some doubt; see the notes after the results.", "values": {"is_altermagnet_without_4f_moments": false, "largest_spin_moment_within_a_sphere_without_4f_moments_μB": 3.65, "best_other_order_less_best_altermagnet_meV_per_magnetic_atom": -88}, "structure": {"cell": {"a": 7.005, "b": 4.141, "c": 7.955}, "sites": [["Tb", "4c", 0.0164, 0.25, 0.1846], ["Mn", "4c", 0.1457, 0.25, 0.5624], ["Si", "4c", 0.2805, 0.25, 0.8874]], "relaxed_in": "r²SCAN", "starting_structure": "a measured one from the Crystallography Open Database"}, "ground_state": {"method": "r²SCAN", "program": "our DFT code", "energy_above_hull_meV_per_atom": 12, "magnetic_order_without_4f_moments": "antiferromagnetic"}, "notes_on_the_results": {"notes": ["It isn't an altermagnet, since an inversion takes one spin's atoms to the other's, which makes the two spins' bands the same at every k-point. Of the orders that were searched, the best altermagnet lies 88 meV per Mn higher. That compares the best order of each sort on the structure and k-points of the search's rougher runs, and so leaves out what each gains by relaxing.", "The remaining notes are on the crystal's structure and ground state.", "The crystal lies 12 meV per atom above another structure of this formula, a measured one (COD 1540847) in space group P4/nmm."]}}